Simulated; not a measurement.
{"formula": "SrF3", "space_group": "P2_1/m", "property": "altermagnetism and spin splitting", "method": {"name": "r²SCAN", "program": "dft", "known_error": "Its classing of a given order agreed with a second analysis for all 137 antiferromagnets in our tests, so it is as sure as the calculated order and structure."}, "notes": ["The remaining notes are on the crystal's structure and ground state.", "Where the moments lie on non-metals, the gap in r²SCAN can be far narrower than a hybrid functional's.", "r²SCAN can choose the wrong magnetic order, or give one to a crystal that really has none."], "caution": "The crystal's structure or ground state is in some doubt; see the notes after the results.", "structure": {"cell": {"a": 4.307, "b": 4.158, "c": 6.255, "beta": 94.63}, "sites": [["Sr", "2e", 0.2259, 0.25, 0.2834], ["F", "2e", 0.0874, 0.25, 0.8717], ["F", "2e", 0.5362, 0.25, 0.8744], ["F", "2e", 0.747, 0.25, 0.4673]], "relaxed_in": "r²SCAN", "starting_structure": "a calculated one from the Materials Project"}, "values": {"is_altermagnet": false, "largest_spin_moment_within_a_sphere_μB": 0.46}, "ground_state": {"method": "r²SCAN", "program": "dft", "energy_above_hull_meV_per_atom": 48, "magnetic_order": "antiferromagnetic"}, "notes_on_the_results": {"notes": ["In the calculated order, spins are parallel out to 1.93 Å, and opposed in all of the F1–F2 pairs at 2.37 Å and in all of the F2–F2 pairs at 2.64 Å. An element's sites are numbered as they come in the structure. The real crystal's pattern can be another.", "It isn't an altermagnet, since a translation takes one spin's atoms to the other's, which makes the two spins' bands the same at every k-point. None of the orders that were searched is one.", "The remaining notes are on the crystal's structure and ground state.", "Learned potentials relaxed some other structures of this formula and put them higher, and DFT didn't calculate them, so one may still be lower."]}}